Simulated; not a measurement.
{"formula": "Ca2AgSbO6", "space_group": "P2_1/m", "property": "spin–orbit splittings at the band edges", "method": {"name": "r²SCAN with spin–orbit coupling", "program": "dft", "known_error": "In our tests on 11 semiconductors with no atom heavier than tellurium, r²SCAN's split-off energies were typically 5% under the measured ones (in Carrier and Wei, arXiv:cond-mat/0403409), while its gaps are usually too narrow, and its spin splittings have had only one test against measurement (Sakano et al., arXiv:1205.3005)."}, "notes": ["The bands, and so the gap, were made self-consistent with spin–orbit coupling, with no atom moved.", "The crystal has an inversion, which with time reversal keeps every level twofold, so no band's spins are split.", "Coordinates of k are in the reciprocal axes of the conventional cell.", "The remaining notes are on the crystal's structure and ground state.", "In our tests on oxides and fluorides of Cu or Ag that is beyond divalent, the gap in r²SCAN was typically 45 to 65% narrower than HSE06's, which may itself be too wide."], "structure": {"cell": {"a": 5.706, "b": 7.594, "c": 6.05, "beta": 102.91}, "sites": [["Ag", "2a", 0, 0, 0], ["Ca", "2e", 0.0303, 0.25, 0.5776], ["Ca", "2e", 0.5439, 0.25, 0.0445], ["Sb", "2d", 0.5, 0, 0.5], ["O", "2e", 0.5933, 0.25, 0.4437], ["O", "2e", 0.9034, 0.25, 0.9299], ["O", "4f", 0.157, 0.0415, 0.3294], ["O", "4f", 0.3776, 0.0536, 0.7668]], "relaxed_in": "r²SCAN", "starting_structure": "a calculated one from the Materials Project"}, "values": {"r²SCAN_gap_without_the_coupling_eV": 0.9, "r²SCAN_gap_with_the_coupling_eV": 0.9, "valence_top_at": "near k = (0.5, 0, −0.5)", "conduction_bottom_at": "zone-boundary point k = (0, 0, 0.5)", "valence_spin_splitting_meV": 0, "valence_spin_splitting_coefficient_α_eV_Å": 0, "conduction_spin_splitting_meV": 0, "conduction_spin_splitting_coefficient_α_eV_Å": 0}, "ground_state": {"method": "r²SCAN", "program": "dft", "energy_above_hull_meV_per_atom": 51, "magnetic_order": "none"}, "notes_on_the_results": {"notes": ["Without the coupling, neither edge is a threefold level that lies clear of the other bands, so no split-off energy is given."]}, "run_times": {"this_property": ["r²SCAN+SOC single point with band energies (20 atoms, 60 k-points, with a search for the band edges over many further k-points): 29 s on 16 vCPUs (AMD EPYC)."]}}